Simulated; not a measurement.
{"formula": "Sc2V4Fe3C3", "space_group": "C2/c", "property": "magnetic ground state among collinear orders", "method": {"name": "r²SCAN", "program": "dft", "known_error": "On metals of V to Ni other than oxides and halides in our tests, it told rightly whether a magnet has a net moment or is an antiferromagnet in 82 of 96, made strong magnets' net moments 14% too large on average, and gave moments to 13 of 22 that have no magnetic order. Its competing phases and elements may have used any of our builds. Put on one zero, their energies agreed within 0.13 meV per atom in nine of ten, but about one magnetic run in fifty ended in another state."}, "notes": ["The moments are spins alone, and a site's is that within a sphere whose radius is about 0.4 of its atom's shortest bond.", "A label such as V1 counts that element's sites, in the structure's order.", "r²SCAN puts the magnetic metals Cr, Fe and Co too low in energy beside many of their compounds, so one that has been made can seem unstable, most of all where that element is among its competing phases.", "Plain r²SCAN's moments in the antiferromagnetic metals that we tested were about right where the measured ones are large, but 1 to 2 μB too high where those are about 2 μB or less. Plain r²SCAN also gives moments, small or large, to many metals that have no magnetic order."], "caution": "Some of these results are doubtful; see the notes after them.", "structure": {"cell": {"a": 8.9, "b": 5.143, "c": 13.18, "beta": 103.28}, "sites": [["Sc", "8f", 0.0407, 0.0821, 0.8795], ["V", "8f", 0.11, 0.4068, 0.0816], ["V", "8f", 0.2278, 0.4204, 0.4186], ["Fe", "4e", 0, 0.4213, 0.25], ["Fe", "8f", 0.2476, 0.1607, 0.2499], ["C", "4c", 0.25, 0.25, 0], ["C", "8f", 0.0863, 0.2592, 0.4999]], "relaxed_in": "r²SCAN", "starting_structure": "a calculated one from the Open Quantum Materials Database"}, "values": {"magnetic_order": "antiferromagnetic", "kind_of_order_is_decided_in_this_method": false, "net_moment_μB_per_formula_unit": 0.0, "site_moments_μB": {"Sc": [0.15, -0.15], "V1": [0.32, -0.32], "V2": [0.33, -0.33], "Fe1": [2.59, -2.59], "Fe2": [2.59, -2.59]}, "list_of_orders": [{"order": "the ground state's order (spins opposed in none of the Fe1–Fe2 pairs at 2.57 Å, all at 6.46 Å and all of the Fe1–Fe1 pairs at 6.64 Å)", "energy_meV_per_magnetic_atom": -0.6}, {"order": "parallel spins on Fe1 and Fe2 with V1 and V2 opposed", "energy_meV_per_magnetic_atom": 0}, {"order": "spins opposed in 1/4 of the Fe1–Fe2 pairs at 2.57 Å, 3/4 at 6.46 Å and all of the Fe1–Fe1 pairs at 6.64 Å", "energy_meV_per_magnetic_atom": 143}, {"order": "spins opposed in all of the Fe1–Fe2 pairs at 2.57 Å, none at 6.46 Å and all of the Fe1–Fe1 pairs at 6.64 Å", "energy_meV_per_magnetic_atom": 295}]}, "ground_state": {"method": "r²SCAN", "program": "dft", "energy_above_hull_meV_per_atom": 16}, "notes_on_the_results": {"notes": ["By their coarse meshes of k-points, the list's energies can be several meV off.", "The magnetic order is undecided, since the lowest states are too close to rank with confidence. One of them has a net moment of 4.7 μB per formula unit, and the values are for another. Spins are parallel out to 5.14 Å, and opposed in all of the Fe1–Fe2 pairs at 6.47 Å and in all of the Fe1–Fe1 pairs at 6.64 Å. The spins form alternating (001) layers, 6.4 Å apart.", "This is the lowest state found from 23 collinear starts. The list's distances and energies, per Fe, are from rougher runs with fewer k-points, on the structure relaxed from parallel spins. With the two compared states relaxed and with the full k-points, this state lies 1.5 meV per Fe below the state whose large Fe spins are parallel. The list leaves out further states, from +148 up."]}}